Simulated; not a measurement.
{"film": "amorphous sp²-bonded BN", "guest": "Ga", "method": "Plane-wave PAW DFT in our DFT code, at Γ, in fixed periodic cells with one added atom of the guest. Many starts were proposed by a learned potential, and r²SCAN found every structure here, with a cutoff of 330 eV, coarse grids and a held total spin. Energies are single points at those structures, with a free spin and the program's search for lower electronic states, in r²SCAN, r²SCAN+rVV10 and PBEsol at 570 eV, and in HSE06 and DD-PBE0 at 510 eV. (The cutoffs are smooth, and the program's warnings quote their upper ends, 10% higher.) Another method may prefer another site, spin or path than r²SCAN's. DD-PBE0 is PBE0 with 1/ε∞ of exact exchange, here 0.27. A full shell with a wide gap was tested for a magnetic state only in r²SCAN. There is no spin–orbit coupling, and no thermal or zero-point term. A cell's highest filled and lowest empty Kohn–Sham levels are given where they lie at the guest, shifted for its images, which can put them outside the gap.", "cells": "The film is modelled by 5 periodic cells, with no surface, which were chosen from 12 for a low energy and a wide gap. Each was built from chosen groups, with no dangling bond, by Wooten, Winer and Weaire's bond switching on our own rough springs, at a chosen 2.1 g/cm³, so its chemistry is assumed, and a deposited film has more defects. The learned potential PET-MAD-S 1.6 then relaxed each, with or without a brief anneal, and kept whichever of 20 or more local disturbances lowered it, and r²SCAN+rVV10 relaxed it to zero stress. This record uses 3 of them.", "check_against_measurements": "We found no measured energy of solution or charge level to check these against. Ten ions' bonds in silica, two silicate glasses and As₂Se₃ were a mean of 3.7% from those in X-ray absorption, and mostly too long, which missed our mark of 3%. The measured ions have compensating charges nearby, which these lack, and six are in a glass of another composition.", "known_errors": "Cells scatter by a median 0.14 eV, and in 10 trials another seed's first search moved the stablest energy by a mean of 0.15 eV (each about 6% of a typical one), and at worst by 0.65 eV. In cells four times as large, 9 energies at charge +1 moved by a mean of 0.02 eV (about 1%), 16 at +2 by 0.10 eV (2%), and 10 at higher charges by 0.25 eV (5%), and at worst by 0.53 eV. About a tenth of charged sites have a potential that is centred away from the guest, and can be further off. VASP's r²SCAN, at the same structures, differed from 21 energies of solution by a mean of 0.04 eV (1.5%). A search twice as hard found a site over 0.1 eV lower for 16 of 81 charges, and ended that much higher for 3. Real films have rarer and deeper sites, and other defects, than a few small cells do, and their density may differ.", "film_alone": {"atoms_in_a_cell": {"B": 66, "N": 66}, "density_g_per_cm3": 2.14, "r²SCAN_permittivity_at_Γ_as_a_median_of_three_cells": {"static": 5.74, "optical": 3.69}, "gap_at_Γ_eV": {"r²SCAN": 2.53, "r²SCAN+rVV10": 2.5, "PBEsol": 1.99, "HSE06": 3.39, "DD-PBE0": 4.33}, "flaws_summed_over_these_cells": {"B with 4 bonds": 2}}, "definitions": "An energy of solution is that of moving one atom from its own crystal (orthorhombic (α) Ga, relaxed in each semilocal method on a dense mesh), or from the vacuum, to the lowest site found in a cell. Any electrons go to or from the middle of that method's gap. A real contact sets another Fermi level, and each eV higher adds the charge × 1 eV, so a negative energy needn't mean that the metal dissolves. A charge is the whole cell's, and needn't be the guest's oxidation state. Its images are corrected by Kumagai and Oba's scheme. Charges from 0 to +3 were tried. A learned potential relaxed over 100 starts in a cell, in its voids and its bonds, and at each charge r²SCAN relaxed the lowest few and some others. In cell 3 r²SCAN also started from low sites found there for Zn. The guest replaces no atom, so a slow reaction with the film could end lower. A charge has values only if r²SCAN leaves no loose electron, hole or spin in the film in at least half of the cells, though the film's own bonds may take up or give a pair of electrons. A level under 0 or over the gap lies in a band. Two of the film's atoms count as bonded up to 0.33 Å over their covalent radii's sum, unless both are Si, Ge, B or P and they share two or more N, O or C neighbours. A bond is listed as broken or made only if their distance also changes by over 0.5 Å, and a metal's contacts with metals, Si or Ge aren't listed.", "stablest_charge_at_mid-gap": {"r²SCAN": "+1", "r²SCAN+rVV10": "+1", "PBEsol": "+1", "HSE06": "+1", "DD-PBE0": "+1"}, "its_mean_energy_of_solution_eV": {"from_its_crystal": {"r²SCAN+rVV10": -0.49, "PBEsol": -0.47}, "from_the_free_atom": {"r²SCAN+rVV10": -3.52, "PBEsol": -3.53, "HSE06": -3.3, "DD-PBE0": -3.36}}, "references'_moments_μB": {"the_free_atom": 1.0}, "mean_charge_levels_over_the_valence_edge_eV": {"r²SCAN": {"+3/+1": -0.7}, "r²SCAN+rVV10": {"+3/+1": -0.7}, "PBEsol": {"+3/+1": -0.75}, "HSE06": {"+3/+1": -0.18}, "DD-PBE0": {"+3/+1": 0.26}}, "methods_agree_on": {"the_stablest_charge": true, "the_sign_from_its_crystal": true, "the_sign_from_the_free_atom": true}, "by_charge": {"+1": {"mean_from_its_crystal_eV": {"r²SCAN+rVV10": -0.49, "PBEsol": -0.47}, "mean_from_the_free_atom_eV": {"r²SCAN+rVV10": -3.52, "PBEsol": -3.53, "HSE06": -3.3, "DD-PBE0": -3.36}, "r²SCAN_lowest_sites": {"cell 1": {"charge_correction_in_that_eV": 0.26, "film's_bonds_changed": {"broken": {"B–N": 3}, "made": {"B–N": 2}}, "neighbours_Å": "N 1.90, N 1.91, N 1.99, B 2.05", "guest's_Bader_charge_e": 1.38, "cell's_moment_μB": 0, "atoms_within_3.6_Å_of_the_guest_xyz": "N -1.28 -1.40 -0.12; N -0.20 1.66 -0.93; N -0.37 0.67 1.84; B 1.80 -0.99 0.01; B -1.08 -1.98 -1.41; N -0.25 -1.19 -2.37; B 0.81 1.64 1.97; B -1.12 -2.23 1.05; B 1.17 -1.36 -2.14; B 0.97 2.35 -1.19; B -1.12 1.95 1.72; B -0.52 -0.41 2.81; N 1.86 -2.00 -1.03; B -1.33 2.22 -1.61; N -0.87 -1.74 2.44; N 2.90 -0.85 0.93; N 2.20 1.37 1.82; N 2.45 2.19 -0.63; N 0.02 2.83 1.86; B 2.81 -0.01 2.09; B -0.49 -0.28 -3.48"}, "cell 2": {"from_its_crystal_eV": -0.1, "charge_correction_in_that_eV": 0.13, "film's_bonds_changed": {"broken": {"B–N": 2}, "made": {"B–N": 2}}, "neighbours_Å": "N 2.01", "guest's_Bader_charge_e": 0.7, "cell's_moment_μB": 0, "highest_filled_level": {"over_the_film's_valence_edge_eV": -0.32, "share_on_the_guest": 0.43}, "atoms_within_3.6_Å_of_the_guest_xyz": "N -0.52 -1.80 0.72; N -0.51 0.96 2.44; N 1.67 -2.16 -0.15; B 0.64 -2.57 0.81; B -1.47 1.69 1.67; N 0.81 -0.28 -2.82; B -0.05 -1.45 -2.75; B -1.69 -2.48 1.07; N -2.71 0.90 1.47; B 1.74 -2.25 -1.55; B -2.60 -0.50 1.89; B 0.13 0.96 -3.16; N -1.28 1.05 -2.92; B 2.26 -0.23 -2.50; B 2.89 -1.79 0.53; B -2.10 -0.12 -2.73; B -0.83 -0.12 3.35; B 0.68 1.03 3.24; N 3.26 -0.57 1.11; N -2.91 -1.71 1.12; B 1.94 2.49 1.69; N 0.57 -2.68 -2.33; N -1.28 3.07 1.37"}, "cell 3": {"from_its_crystal_eV": -0.44, "charge_correction_in_that_eV": 0.24, "film's_bonds_changed": {"broken": {"B–N": 3}, "made": {"B–N": 5}}, "neighbours_Å": "N 1.91, N 1.98, B 2.08, N 2.13", "guest's_Bader_charge_e": 1.18, "cell's_moment_μB": 0, "atoms_within_3.6_Å_of_the_guest_xyz": "N 0.12 -0.73 1.76; N 0.40 -1.65 -1.03; B -0.05 1.60 -1.32; N 2.10 -0.09 -0.32; B 1.88 -1.49 -0.72; B -0.24 -2.65 -0.13; B 0.81 0.28 2.55; B -1.63 2.12 0.32; B -0.81 -1.77 1.97; N 1.21 1.38 -2.13; N -1.43 -2.32 0.71; N -1.03 2.05 1.64; B 2.36 0.86 -1.47; B 0.05 -1.58 -2.47; N -0.43 2.88 -0.39; B 2.84 0.41 0.86; N 2.05 0.83 2.02; B 0.01 2.85 1.10; B -1.75 0.23 -2.58; N -0.94 1.47 -2.67; N -1.03 -0.90 -2.98; N -2.78 1.74 -0.30; B -1.13 1.39 2.96"}}}, "+3": {"mean_from_its_crystal_eV": {"r²SCAN+rVV10": 3.42, "PBEsol": 3.03}, "mean_from_the_free_atom_eV": {"r²SCAN+rVV10": 0.39, "PBEsol": -0.03, "HSE06": 0.45, "DD-PBE0": 0.45}, "r²SCAN_lowest_sites": {"cell 1": {"from_its_crystal_eV": 3.76, "charge_correction_in_that_eV": 2.42, "film's_bonds_changed": {"broken": {"B–N": 1}, "made": {"B–N": 1}}, "neighbours_Å": "N 1.84, N 1.98, N 2.03, N 2.04", "guest's_Bader_charge_e": 1.7, "cell's_moment_μB": 0}, "cell 2": {"charge_correction_in_that_eV": 2.31, "film's_bonds_changed": {"broken": {"B–N": 2}, "made": {"B–N": 2}}, "neighbours_Å": "N 1.85, N 1.92, N 2.06, N 2.15", "guest's_Bader_charge_e": 1.72, "cell's_moment_μB": 0, "atoms_within_3.6_Å_of_the_guest_xyz": "N 0.48 -1.74 0.40; N 0.50 1.26 1.36; N -0.32 0.32 -2.01; N -1.81 -0.91 0.71; B -0.80 -2.17 0.89; B -2.51 -0.33 -0.50; B 1.35 0.48 2.38; B 1.10 0.16 -2.56; B -0.66 1.84 2.11; B -1.27 -0.83 -2.45; B 1.66 -2.30 1.00; B -0.96 1.78 -2.26; B 1.79 2.13 1.41; N -2.41 -1.07 -1.73; N -3.23 0.90 -0.57; N 1.31 -0.69 3.13; N -1.34 1.04 3.07; B -2.98 -0.84 1.65; N 2.83 -1.54 1.44; N 1.68 -1.09 -2.91; N 1.88 1.34 -2.72; N 2.54 1.26 2.21"}, "cell 3": {"charge_correction_in_that_eV": 1.57, "film's_bonds_changed": {"broken": {"B–N": 5}, "made": {"B–N": 9}}, "neighbours_Å": "N 2.08, N 2.24", "guest's_Bader_charge_e": 0.84, "cell's_moment_μB": 0.0, "guest's_Hirshfeld_moment_μB": 0.15, "atoms_within_3.6_Å_of_the_guest_xyz": "N 0.36 1.84 0.89; N 1.60 1.17 -1.05; B 1.10 2.29 -0.18; B -0.45 2.12 1.99; B 1.39 1.37 -2.53; B 2.96 1.12 -0.58; B -2.63 0.74 1.84; N -1.92 2.01 1.77; N -2.29 -0.33 2.68; B -3.48 -0.89 0.27"}}}}, "charges_with_no_value": {"0": "In r²SCAN an electron lies in the film, away from the guest, in most or all of the cells.", "+2": "In r²SCAN a hole lies in the film, or in a new bond between its anions, in most or all of the cells."}, "doubts": ["Some of these results are doubtful; see the notes after them."], "notes_on_the_results": {"doubts": ["At charge +1 in cell 2, the film ends 2.57 eV lower in r²SCAN once the guest is taken out again, and that gain isn't counted.", "At charge +1 in cell 3, a site that was lower only by the film's own settling was passed over.", "At charge +1 in cell 3, the film ends 0.47 eV lower in r²SCAN once the guest is taken out again, and that gain isn't counted.", "At charge +1, the cells' sites rank quite differently in PBEsol than in r²SCAN, so the mean there is probably too high, and its levels unsure.", "At charge +3 in cell 2, a site that was lower only by the film's own settling was passed over.", "At charge +3 in cell 2, the film ends 0.95 eV lower in r²SCAN once the guest is taken out again, and that gain isn't counted.", "At charge +3 in cell 3, in r²SCAN, r²SCAN+rVV10, PBEsol, HSE06 and DD-PBE0, a hole lies in the film, or in a new bond between its anions.", "At charge +3 in cell 3, the state in r²SCAN, r²SCAN+rVV10, PBEsol, HSE06 and DD-PBE0 has opposite spins on different atoms, but the structure was found without spin.", "At charge +3 in cell 3, the film ends 3.04 eV lower in r²SCAN once the guest is taken out again, and that gain isn't counted.", "At charge +3, the cells' sites rank quite differently in PBEsol, HSE06 and DD-PBE0 than in r²SCAN, so the mean there is probably too high, and its levels unsure."]}, "run_times": ["the guest's starting places, by geometry alone, 3 runs: 15 s each on 4 vCPUs (AMD EPYC).", "relaxations with a learned potential, and not DFT, 24 runs (133 atoms): 5 to 28 s each on one shared H100.", "relaxations at each charge, in r²SCAN at the searches' cutoff, in our DFT code, 3 runs (133 atoms): 1,217 to 3,969 s each on 8 vCPUs (AMD EPYC, Intel Xeon).", "relaxations at each charge, in r²SCAN at the searches' cutoff, in our DFT code, 6 runs (133 atoms): 86 to 1,111 s each on 4 vCPUs (AMD EPYC, AMD EPYC 9755, Intel Xeon).", "single points in r²SCAN, then r²SCAN+rVV10, then PBEsol, with the search for lower states, in our DFT code, 12 runs (132 to 133 atoms): 33 to 650 s each on 8 vCPUs (AMD EPYC, AMD EPYC 9755, Intel Xeon).", "single points in HSE06, then DD-PBE0, with the search for lower states, in our DFT code, 3 runs (132 atoms): 12 to 15 s each on one H200.", "relaxations of the film with the guest taken out, in r²SCAN at the searches' cutoff, in our DFT code, 10 runs (132 atoms): 65 to 905 s each on 4 vCPUs (AMD EPYC, Intel Xeon).", "single points in r²SCAN, with the search for lower states, in our DFT code, 10 runs (132 atoms): 38 to 311 s each on 8 vCPUs (AMD EPYC, AMD EPYC 9755, Intel Xeon).", "single points in HSE06, then DD-PBE0, with the search for lower states, in our DFT code, 9 runs (133 atoms): 16 to 42 s each on one H100.", "the free atom in r²SCAN, in our DFT code (1 atoms): 166 s on 8 vCPUs (AMD EPYC).", "the free atom in r²SCAN+rVV10, in our DFT code (1 atoms): 173 s on 8 vCPUs (AMD EPYC).", "the free atom in PBEsol, in our DFT code (1 atoms): 154 s on 8 vCPUs (AMD EPYC).", "the free atom in HSE06, in our DFT code (1 atoms): 164 s on 8 vCPUs (AMD EPYC).", "the free atom in DD-PBE0, in our DFT code (1 atoms): 230 s on 8 vCPUs (AMD EPYC).", "the guest's own crystal, relaxed in r²SCAN, in our DFT code (4 atoms): 36 s on 8 vCPUs (AMD EPYC).", "the guest's own crystal, relaxed in r²SCAN+rVV10, in our DFT code (4 atoms): 31 s on 8 vCPUs (AMD EPYC).", "the guest's own crystal, relaxed in PBEsol, in our DFT code (4 atoms): 22 s on 8 vCPUs (AMD EPYC)."]}